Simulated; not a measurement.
{"formula": "WSi", "space_group": "P4/nmm", "property": "electron–phonon coupling and superconductivity", "method": {"name": "Harmonic phonons and their coupling to the electrons by linear response in r²SCAN, without spin–orbit coupling, and then the isotropic Eliashberg equations, with an assumed μ* of 0.13, the conventional value (arXiv:cond-mat/9604124), which we take at the phonons' root mean square energy", "program": "dft", "known_error": "In our tests on 39 superconductors it gave 0.3 to 5.5 times the measured transition temperature, and typically 1.3 times, on 20 its λ was typically 1.5 times the value inferred from experiment, and a few metals that hardly superconduct, or don't, got transitions of up to 12 K."}, "notes": ["The mesh of phonons stands for a supercell 13 Å wide. The electrons' smearing of 0.4 eV, with which the phonons were calculated, can hide a weak charge-density wave. For the sums over the Fermi surface, the phonons and their coupling were interpolated onto a much denser mesh.", "Spin–orbit coupling is left out, which may matter with W.", "A transition temperature of zero means that none was found down to 0.1 K."], "caution": "Some of these results are doubtful; see the notes after them.", "structure": {"origin_choice": 2, "cell": {"a": 3.168, "c": 5.576}, "sites": [["W", "2c", 0.25, 0.25, 0.1503], ["Si", "2c", 0.25, 0.25, 0.6248]], "relaxed_in": "r²SCAN", "starting_structure": "a calculated one, made by putting other elements into a structure from the Materials Project or the Crystallography Open Database and relaxing it with the learned potential PET-OMat"}, "values": {"electron_phonon_coupling_lambda": 0.16, "lambda_by_the_element_that_moves": {"W": 0.12, "Si": 0.04}, "three_lowest_branches_share_of_lambda_percent": 36, "most_strongly_coupled_share_of_the_zone_that_gives_half_of_lambda_percent": 28, "superconducting_temperature_K": 0.0, "superconducting_temperature_at_other_mu_star_K": {"0.10": 0, "0.16": 0}, "superconducting_temperature_anisotropic_K": 0.0, "sommerfeld_coefficient_with_phonon_enhancement_mJ_per_K2_per_mol_of_formula_units": 0.94, "states_of_both_spins_at_fermi_level_per_eV_per_atom": 0.17, "plasma_energy_eV": 3.4, "root_mean_square_fermi_speed_1e6_m_per_s": 0.6, "coupling_weighted_logarithmic_mean_phonon_energy_meV": 22, "coupling_weighted_root_mean_square_phonon_energy_meV": 27, "lambda_times_mean_square_phonon_energy_meV2": 120, "phonon_energy_below_which_half_of_lambda_lies_meV": 21, "highest_phonon_energy_meV": 51}, "ground_state": {"method": "r²SCAN", "program": "dft", "energy_above_hull_meV_per_atom": 6, "magnetic_order": "none"}, "notes_on_the_results": {"notes": ["The density of states is averaged over much less than 0.1 eV, and a mean over that range differs from it.", "With an eighth of the points on the mesh for the Fermi surface, λ comes out within 1%. The full mesh's density of states is within 3% of the converged one. The phonons' own mesh wasn't refined."]}, "run_times": {"this_property": ["r²SCAN single point (4 atoms, 150 k-points): 4 s on 4 vCPUs (Intel Xeon 6975P-C).", "r²SCAN relaxation, 2 runs (4 atoms): 5 s (648 k-points, 4 steps) and 8 s (3,600 k-points, 5 steps) on 4 vCPUs.", "r²SCAN DFPT electron–phonon coupling with its ground state, Boltzmann resistivity and Eliashberg equations (4 atoms, 864 k-points, 32-point q-mesh, 16,384-point fine k- and q-mesh): 6.2 min on 16 vCPUs (AMD EPYC).", "Together these used 1.7 vCPU-hours."]}}